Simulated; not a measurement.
{"fragment": "CCHCO", "formula": "C3HO", "face": "Mo(110)", "about": "Part of a network of reactions for the thermal atomic layer deposition of Mo on itself. The slab was cut from the crystal at rev-vdW-DF2's lattice (a = 3.149 Å), and is 6.7 Å thick, with its lowest 50% of atoms held. In rev-vdW-DF2's tests of this slab with Cl, CO and an adatom, a finer k-mesh than the energies' moved an energy of adsorption by up to 0.03 eV (1.5%), a wider cell (where the site was the same) by 0.02 eV (0.8%), and more held layers by 0.02 eV (0.9%), where the percentages are of those energies' mean size. ", "method": "Plane-wave PAW DFT. rev-vdW-DF2 made the structures and vibrations, from starts that learned potentials proposed, and r²SCAN+rVV10, optB88-vdW and RPBE are single points on those structures. optB88-vdW is close kin to rev-vdW-DF2, so their agreement shows little, and RPBE has no dispersion, so it binds large fragments too weakly. A star marks what is adsorbed. Each fragment is alone in its cell on a clean face, where a film that grows is crowded and rough. Energies are electronic, with no zero-point energy unless they say so. The slab is Mo64, with its lowest 32 atoms held, in a cell of 1.12 nm² by 22.5 Å, with a dipole correction. Its k-mesh is 2×2 shifted for structures and 3×3 for energies, which are extrapolated from a Gaussian smearing of 0.2 eV. Each energy had a search for lower electronic states. rev-vdW-DF2's also tested for a magnet, and the other methods have spin only where it found one. Free molecules and solids were relaxed in rev-vdW-DF2 too, in cells and meshes of their own, and each method has one cutoff for them and the slab. Atoms count as bonded within 1.22 times the sum of their covalent radii plus 0.1 Å, and hollows of different stacking aren't told apart. Wavenumbers are with the slab held still, so by the reduced mass the stretch of a bond to one of its atoms is too low, by up to about half where that atom is much the lighter.", "search": "The learned potential PET-MAD relaxed 112 starts, which were made by docking it at random sites. It then tried 64 changes to the lowest. Another learned potential relaxed 144 more starts. DFT relaxed 4 of the proposed structures.", "known_errors": ["Against 9 binding energies of H, O and small molecules on Ru, Rh and Ir, derived from measurements, the mean absolute error was 0.33 eV (29% of the mean size) in rev-vdW-DF2, 0.49 (43%) in r²SCAN+rVV10, 0.33 (29%) in optB88-vdW and 0.29 (25%) in RPBE. In rev-vdW-DF2, all of them were too strong. RPBE's error is mostly that of NH₃ and two alkanes, which it binds too weakly or not at all. In rev-vdW-DF2, 7 differences between them of over 0.2 eV (0.61 on average) were 25% off, and 100% had the right sign. So rev-vdW-DF2 missed our pass mark (0.2 eV and 25%, with differences under 50% off and 85% right in sign). Trends between faces are barely tested. No measured case had a halogen, a precursor or a large ligand, or was on Mo or a compound.", "A random 75 early fragments were searched again, about three times as hard and from another seed. In rev-vdW-DF2 that found a state over 0.1 eV lower (3% of a mean formation energy) in 6 of them, by at most 0.8 eV. The larger ones among them had had about 50 to 65 starts on PET-MAD, where later ones have 112."], "first_starts_that_became_something_else_on_PET-MAD": {"CHC* + CO*": 4, "CHCCO*": 3}, "formation_energy_eV": {"reaction": "3 CH4(g) + H2O(g) → CCHCO* + 6.5 H2(g)", "rev-vdW-DF2": 2.42, "r²SCAN+rVV10": 2.78, "optB88-vdW": 2.43, "RPBE": 3.73, "range": "1.31 eV, 46% of their mean size (0.36 eV without RPBE)", "signs": "agree"}, "in_rev-vdW-DF2": {"bonded": "C to 3 Mo (×2); C to 1 Mo; O to 2 Mo", "bonds_to_the_slab_Å": {"C1–Mo(s)": [2.08, 2.14, 2.19], "C2–Mo(s)": [2.28], "C4–Mo(s)": [2.1, 2.31, 2.56], "O5–Mo(s)": [2.1, 2.48]}, "own_bonds_Å": {"C1–C2": 1.46, "C2–H3": 1.1, "C2–C4": 1.44, "C4–O5": 1.38}, "bader_charge_e": -1.86, "bader_charges_e": {"C1": -0.82, "C2": -0.1, "H3": 0.07, "C4": 0.06, "O5": -1.06}, "work_function_eV": {"clean": 4.84, "with_it": 4.85}, "d_band_centre_of_the_bonded_atoms_when_clean_eV": -0.21, "largest_move_of_a_slab_atom_Å": 0.16, "wavenumbers_cm-1": "182 203 292 361 394 440 460 538 573 813 961 1064 1169 1231 3002", "poses_and_their_eV_above_it_on_the_structures_mesh": [["C to 3 Mo (×2); C to 1 Mo; O to 2 Mo", 0.0], ["C to 3 Mo (×2); C to 1 Mo; O to 2 Mo", 0.05], ["C to 3 Mo; C to 1 Mo; C to 2 Mo; O to 2 Mo", 0.29]], "structure_Å": "C1 0.00 0.00 1.39; C2 -0.21 1.23 2.15; H3 0.37 1.49 3.04; C4 -1.12 2.13 1.51; O5 -1.39 3.46 1.80; Mo(s) -1.29 -1.00 0.10; Mo(s) 1.45 -1.05 0.12; Mo(s) 0.53 1.54 0.01; Mo(s) -2.37 1.51 -0.06; Mo(s) -0.37 4.13 0.09; Mo(s) -3.10 4.12 0.13"}, "run_times": ["a search for a fragment's poses with the learned potential PET-MAD (69 atoms): 680 s on 16 vCPUs (AMD EPYC).", "relaxations with a learned potential, and not DFT (69 atoms): 17 s on one shared H100.", "rev-vdW-DF2 relaxation of a slab, 5 runs (64 to 69 atoms): 29 to 207 s each on 16 vCPUs (AMD EPYC, Intel Xeon).", "rev-vdW-DF2 single point on a slab, with a search for lower electronic states, 3 runs (64 to 69 atoms): 19 to 1,528 s each on 16 vCPUs (AMD EPYC, Intel Xeon).", "r²SCAN+rVV10 single point on a slab, with a search for lower electronic states, 2 runs (64 to 69 atoms): 116 to 123 s each on 16 vCPUs (AMD EPYC).", "optB88-vdW single point on a slab, with a search for lower electronic states, 2 runs (64 to 69 atoms): 37 to 63 s each on 16 vCPUs (AMD EPYC).", "RPBE single point on a slab, with a search for lower electronic states, 2 runs (64 to 69 atoms): 32 to 42 s each on 16 vCPUs (AMD EPYC).", "rev-vdW-DF2 force constants of an adsorbate by finite differences in the DFT code (69 atoms): 910 s on 16 vCPUs (Intel Xeon)."]}